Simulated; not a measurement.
{"fragment": "Ru(acac)2(CO)2", "formula": "RuC12H14O6", "abbreviations": {"acac": "acetylacetonate, C5H7O2"}, "face": "Ru(10-15)", "about": "Part of a network of reactions for the thermal atomic layer deposition of Ru on itself. The slab was cut from the crystal at rev-vdW-DF2's lattice (a = 2.711, c = 4.276 Å), and is 7.2 Å thick, with its lowest 50% of atoms held. It has narrow (0001) terraces, between steps of both close-packed sorts. In rev-vdW-DF2's tests of this slab with Cl, CO and an adatom, a finer k-mesh than the energies' moved an energy of adsorption by up to 0.01 eV (0.6%), a wider cell (where the site was the same) by 0.01 eV (0.6%), and more held layers by 0.13 eV (7.0%), where the percentages are of those energies' mean size.", "method": "Plane-wave PAW DFT. rev-vdW-DF2 made the structures and vibrations, from starts that learned potentials proposed, and r²SCAN+rVV10, optB88-vdW and RPBE are single points on those structures. optB88-vdW is close kin to rev-vdW-DF2, so their agreement shows little, and RPBE has no dispersion, so it binds large fragments too weakly. A star marks what is adsorbed. Each fragment is alone in its cell on a clean face, where a film that grows is crowded and rough. Energies are electronic, with no zero-point energy unless they say so. The slab is Ru100, with its lowest 50 atoms held, in a cell of 1.69 nm² by 27.5 Å, with a dipole correction. Its k-mesh is 2×2 shifted for structures and 2×2 shifted for energies, which are extrapolated from a Gaussian smearing of 0.2 eV. Each energy had a search for lower electronic states. rev-vdW-DF2's also tested for a magnet, and the other methods have spin only where it found one. Free molecules and solids were relaxed in rev-vdW-DF2 too, in cells and meshes of their own, and each method has one cutoff for them and the slab. Atoms count as bonded within 1.22 times the sum of their covalent radii plus 0.1 Å, and hollows of different stacking aren't told apart. Wavenumbers are with the slab held still, so by the reduced mass the stretch of a bond to one of its atoms is too low, by up to about half where that atom is much the lighter.", "search": "The learned potential PET-MAD relaxed 112 starts, which were made by bringing the free molecule down onto the face, and as that could put its centre on the slab, 72 more that were docked. It then tried 96 changes to the lowest. Another learned potential relaxed 144 more starts. DFT relaxed 5 of the proposed structures. Its state came from none of those searches' starts, but from a second search or a saddle's descent.", "known_errors": ["Against 9 binding energies of H, O and small molecules on Ru, Rh and Ir, derived from measurements, the mean absolute error was 0.33 eV (29% of the mean size) in rev-vdW-DF2, 0.49 (43%) in r²SCAN+rVV10, 0.33 (29%) in optB88-vdW and 0.29 (25%) in RPBE. In rev-vdW-DF2, all of them were too strong. RPBE's error is mostly that of NH₃ and two alkanes, which it binds too weakly or not at all. In rev-vdW-DF2, 7 differences between them of over 0.2 eV (0.61 on average) were 25% off, and 100% had the right sign. So rev-vdW-DF2 missed our pass mark (0.2 eV and 25%, with differences under 50% off and 85% right in sign). Trends between faces are barely tested. No measured case had a halogen, a precursor or a large ligand, or was on Mo or a compound.", "In all 26 whole reactions that were checked against tabulated enthalpies (of metal halides, carbonyls and RuO₄), all four methods put the way from the gaseous precursor to the film too far uphill, by a mean 1.6 to 1.9 eV a molecule (47% to 57% of the mean size). Their spread doesn't show this error, and how it's shared among the steps is unknown.", "A random 75 early fragments were searched again, about three times as hard and from another seed. In rev-vdW-DF2 that found a state over 0.1 eV lower (3% of a mean formation energy) in 6 of them, by at most 0.8 eV. The larger ones among them had had about 50 to 65 starts on PET-MAD, where later ones have 112."], "first_starts_that_became_something_else_on_PET-MAD": {"Ru(acac)2(CO)* + CO*": 3, "Ru(acac)(CO)2* + acac*": 1}, "adsorption_energy_eV": {"reaction": "Ru(acac)2(CO)2(g) → Ru(acac)2(CO)2*", "rev-vdW-DF2": -3.62, "r²SCAN+rVV10": -4.27, "optB88-vdW": -3.53, "RPBE": -0.35, "range": "3.92 eV, 133% of their mean size (0.74 eV without RPBE)", "signs": "agree"}, "formation_energy_eV": {"reaction": "Ru(solid) + 12 CH4(g) + 6 H2O(g) → Ru(acac)2(CO)2* + 23 H2(g)", "rev-vdW-DF2": 10.79, "r²SCAN+rVV10": 11.93, "optB88-vdW": 10.25, "RPBE": 16.11, "range": "5.86 eV, 48% of their mean size (1.68 eV without RPBE)", "signs": "agree"}, "desorption": {"about": "Whole, by detailed balance with an ideal gas, assuming that every collision sticks with no barrier, on 15 sites a nm². It may react sooner. The adsorbate's atoms vibrate harmonically on a rigid slab, with imaginary modes and those under 50 cm⁻¹ raised to that, which understates the entropy of what is loosely bound.", "°C": [200, 300, 400], "rev-vdW-DF2_zero_point_change_on_adsorbing_eV": -0.09, "free_energy_of_adsorption_at_10_Pa_eV": {"rev-vdW-DF2": [-1.96, -1.6, -1.24], "r²SCAN+rVV10": [-2.62, -2.25, -1.9], "optB88-vdW": [-1.87, -1.51, -1.15]}, "log10_rate_constant_per_s": {"rev-vdW-DF2": [-17.3, -10.5, -5.7], "r²SCAN+rVV10": [-24.2, -16.2, -10.6], "optB88-vdW": [-16.3, -9.7, -5.1], "range": [7.9, 6.5, 5.5]}, "unbound_at_this_structure_or_too_weakly_bound_for_a_rate_in": ["RPBE"]}, "in_rev-vdW-DF2": {"bonded": "Ru to 2 Ru; C to 1 Ru (×3); O to 1 Ru (×3); C to 3 Ru", "bonds_to_the_slab_Å": {"Ru1–Ru(s)": [2.78, 2.79], "C6–Ru(s)": [2.13], "O7–Ru(s)": [2.09], "C8–Ru(s)": [2.23], "C30–Ru(s)": [2.07, 2.08, 2.31], "O31–Ru(s)": [2.1], "C32–Ru(s)": [1.96], "O33–Ru(s)": [2.09]}, "own_bonds_Å": {"C2–C6": 1.51, "Ru1–O7": 2.1, "C6–O7": 1.37, "C6–C8": 1.49, "C8–C10": 1.46, "C10–C11": 1.5, "Ru1–O15": 2.16, "C10–O15": 1.26, "C16–C20": 1.51, "Ru1–O21": 2.07, "C20–O21": 1.28, "C20–C22": 1.4, "C22–C24": 1.4, "C24–C25": 1.51, "Ru1–O29": 2.06, "C24–O29": 1.28, "Ru1–C30": 2.12, "C30–O31": 1.28, "Ru1–C32": 1.99, "C32–O33": 1.24}, "bader_charge_e": -1.27, "bader_charges_e": {"Ru1": 1.2, "C2": 0.03, "C6": 0.44, "O7": -0.97, "C8": -0.16, "C10": 0.82, "C11": 0.01, "O15": -1.08, "C16": 0.02, "C20": 0.74, "O21": -1.07, "C22": -0.04, "C24": 0.75, "C25": 0.02, "O29": -1.06, "C30": 0.33, "O31": -1.03, "C32": 0.56, "O33": -1.13}, "work_function_eV": {"clean": 4.87, "with_it": 4.29}, "d_band_centre_of_the_bonded_atoms_when_clean_eV": -1.4, "largest_move_of_a_slab_atom_Å": 0.24, "wavenumbers_cm-1": "27 42 44 66 80 83 88 92 102 105 120 133 156 166 169 190 209 219 222 226 238 249 258 273 292 304 308 350 370 380 394 402 428 434 453 457 486 511 524 538 548 594 604 610 647 658 669 761 823 868 922 931 937 957 974 994 997 1003 1007 1014 1017 1127 1180 1185 1214 1259 1264 1326 1338 1339 1344 1349 1382 1399 1405 1407 1410 1417 1418 1421 1440 1448 1499 1514 1541 2866 2898 2936 2955 2974 2989 2989 2996 3005 3013 3050 3052 3057 3116", "poses_and_their_eV_above_it_on_the_structures_mesh": [["Ru to 2 Ru; C to 1 Ru (×3); O to 1 Ru (×3); C to 3 Ru", 0.0], ["Ru to 1 Ru; C to 1 Ru (×5); O to 1 Ru (×4); C to 2 Ru", 0.26], ["C to 1 Ru (×4); O to 1 Ru (×2)", 0.35]], "structure_Å": "Ru1 0.00 0.00 1.95; C2 -1.92 -3.83 2.38; H3 -1.08 -4.55 2.28; H4 -2.81 -4.28 1.93; H5 -2.10 -3.66 3.46; C6 -1.59 -2.52 1.71; O7 -0.31 -2.07 1.88; C8 -2.66 -1.47 1.67; H9 -3.64 -1.89 1.42; C10 -2.70 -0.52 2.77; C11 -4.05 -0.08 3.27; H12 -4.73 0.09 2.42; H13 -3.96 0.83 3.87; H14 -4.50 -0.88 3.88; O15 -1.67 -0.05 3.32; C16 1.50 3.70 3.65; H17 0.53 4.22 3.66; H18 2.05 4.06 2.76; H19 2.08 3.97 4.55; C20 1.28 2.22 3.53; O21 0.49 1.91 2.56; C22 1.93 1.34 4.40; H23 2.56 1.77 5.17; C24 1.83 -0.06 4.35; C25 2.58 -0.91 5.34; H26 3.09 -0.30 6.10; H27 3.32 -1.51 4.80; H28 1.89 -1.61 5.83; O29 1.14 -0.73 3.50; C30 -1.32 1.34 0.98; O31 -2.10 2.10 1.65; C32 1.72 0.13 0.96; O33 2.80 0.50 1.43; Ru(s) 0.82 -0.40 -0.69; Ru(s) -1.85 -0.36 -0.09; Ru(s) -0.52 -2.64 -0.13; Ru(s) -0.52 1.98 -0.83; Ru(s) -3.18 2.14 -0.16; Ru(s) 4.09 1.37 0.04"}, "doubts": ["Some of these results are doubtful; see the notes after them."], "notes_on_the_results": {"doubts": ["In DFT 1 of its 5 starts didn't stay whole, and the lowest of those became Ru(acac)2(CO)* + CO*, so this minimum may be a high and short-lived one, whose energy is no guide to how strongly the face binds it."]}, "run_times": ["a search for a fragment's poses with the learned potential PET-MAD (133 atoms): 3,093 s on 16 vCPUs (AMD EPYC).", "relaxations with a learned potential, and not DFT (133 atoms): 89 s on one shared H100.", "rev-vdW-DF2 relaxation of a slab, 6 runs (100 to 133 atoms): 60 to 1,368 s each on 16 vCPUs (AMD EPYC, Intel Xeon).", "rev-vdW-DF2 single point on a slab, with a search for lower electronic states, 3 runs (100 to 133 atoms): 54 to 1,302 s each on 16 vCPUs (AMD EPYC).", "r²SCAN+rVV10 single point on a slab, with a search for lower electronic states, 2 runs (100 to 133 atoms): 387 to 431 s each on 16 vCPUs (AMD EPYC).", "optB88-vdW single point on a slab, with a search for lower electronic states, 2 runs (100 to 133 atoms): 97 to 104 s each on 16 vCPUs (AMD EPYC).", "RPBE single point on a slab, with a search for lower electronic states, 2 runs (100 to 133 atoms): 84 to 89 s each on 16 vCPUs (AMD EPYC, Intel Xeon).", "rev-vdW-DF2 force constants of an adsorbate by finite differences in the DFT code, 6 runs (133 atoms): 1,541 to 5,710 s each on 16 vCPUs (AMD EPYC, Intel Xeon)."]}